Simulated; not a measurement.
{"defect": "a vacancy of O", "passivant": "2 H", "place": "1.1 Å into the amorphous HfO₂ from interface 1, the upper (001) face of Si under HfO₂", "stack": "HfO₂ on Si(001)", "series": ["the passivants of one O vacancy (at O109, a vacancy of O) in a stack of HfO₂ on Si(001), by the passivant", "2 H at the O vacancy of amorphous HfO₂ in a stack of HfO₂ on Si(001), by its depth at interface 1, the upper (001) face of Si under HfO₂"], "model": "The clean cell has 237 atoms and is 10.9 × 10.9 Å in the plane. It repeats 17 Å of Si and 14 Å of amorphous HfO₂, with no vacuum. The cell is a periodic stack of 17 Å of Si(001), at its own r²SCAN lattice in the plane, and 14 Å of amorphous HfO₂, of about 10.0 g/cm³. The channel's two faces have 24 Si–O and 4 Si–H bonds, and 2 Si–Si between their own atoms. The film has just enough oxygen to close every shell. The learned potentials NEP89 and PET-MAD melted the film and cooled it over about 160 ps, with restraints that kept the faces' chosen bonds, the layers and a small dipole, and kept it from crystallising. It was chosen from several such quenches for a clean gap and a weak field in the channel, in r²SCAN. r²SCAN made and undid 24 defects in it, to let it settle, and relaxed its atoms and its period. A real interface has many local structures, and this is only one model.", "method": "Plane-wave PAW DFT in our DFT code, with waves that fade out about a cutoff of 510 eV and end at 561, the one k-point (¼, ¼, ¼) and 0.01 eV of Gaussian smearing. The meta-GGA r²SCAN and the screened hybrid HSE06 each relaxed all the atoms, at a fixed lattice. The learned potential PET-MAD, which knows no charge, relaxed 44 starts of the bare defect and 58 with the passivant, and proposed their forms. Rough neutral single points, and then the relaxed states' orbitals, suggested which charges could be stable with the Fermi level between about -1.6 and 2.7 eV on HSE06's scale below. No charge past ±4 was tried, nor past ±2 in a cell that differs from the clean one only by an O atom or an added H. r²SCAN relaxed the likeliest forms, and any that were built by rule, with the charge +2, +1, 0, −1 or −2 when bare and +2, +1 or 0 with the passivant. In each charge that the bare defect or the passivated one held, it also relaxed any new form among the lowest two that another learned potential found from those forms and 32 or more distortions. For the bare and the passivated defect that search had two rounds, whose starts and forms are counted together, repeats included. The second had more and other distortions, and handed up to twice as many forms to r²SCAN. In the end each charge's Gaussian was moved across the layers from the defect's centre, by its fitted dipole over that charge and by 4 Å at most. The dipole was fitted again there, and that correction is the one used unless it gave a lower energy. The forms were then ranked again. HSE06 relaxed the lowest of them, and further starts. Each charge's lowest state was then solved again with a free spin and a search for lower electronic states. A charge counts only if it stays at the defect, and its periodic images are removed by this study's own solution of Komsa and Pasquarello's model for layered dielectrics. The single points are only of the charges that HSE06 holds. So small a cell can't show a shallow level. A layer's band edges are calculated apart, in the same functional on a k-mesh, and lined up by the potential at its inner atoms. They are the bulk material's, and lack a thin layer's confinement, though a monolayer's are those of the lone sheet. A crystal's have r²SCAN's shift from spin–orbit coupling, which nothing else has, and a glass's lie in the tails of its bands. No energy has vibrations or temperature.", "known_errors": "Against 10 measured activation energies of H₂'s reaction with dangling bonds and of the H's loss, with zero-point terms, HSE06 was 0.35 eV off on average (16% of their size). That missed our marks, but beat predicting no change between like cases. The others' mean misses were: HISS 0.36 eV (17%), r²SCAN 0.39 eV (18%). At the Si and Ge of a channel, its barriers counted from H₂ in the gas were on average 0.33 eV too low (21%), and its energies to free an H atom 0.48 eV too high (18%). Some of the measured barriers count from H₂ dissolved in the oxide, which could move that first error by 0.1 eV (6%) either way. Those are all in Si, SiGe, SiC or SiO₂, and no other material's, passivant's or step's energy was checked. r²SCAN's anharmonic X–H stretches were on average 2.6% from 12 measured ones, some of them on free surfaces. That failed our check, as it did no better between like cases than predicting no change. Against 10 measured levels of dangling bonds at Si and SiC under SiO₂, HSE06 was 0.58 eV off on average (28% of the gap). That failed our check, as it did no better between like cases than predicting no change. On Si its +1/0 levels were on average 0.31 eV too low (28%), and its 0/−1 levels 0.13 eV too high (12%). On SiC those of a C adatom over a second-layer C, which may not be the measured centre, were 2.01 eV too high (62%). Against 46 measured levels of main-group defects in bulk crystals, placed in the middle of such stacks' channels, HSE06 gave a value for 43, and was 0.13 eV off on average (7% of the gap). That missed our marks, but beat predicting no change between like cases. Against 24 measured levels of transition metals placed likewise, HSE06 was 0.18 eV off on average (13% of the gap). That passed our check. Against 9 measured levels in insulators, which are less surely assigned, HSE06 gave a value for 7, and was 0.54 eV off on average (8% of the insulator's calculated gap), mostly too low. That missed our marks, but beat predicting no change between like cases. Against 36 measured valence offsets at insulators, HSE06 was 0.73 eV off on average (36% of their size), mostly too low. That missed our marks, but beat predicting no change between like cases. HSE06's isotropic hyperfine couplings were a median of 22% from 9 measured ones. That missed our marks, but beat predicting no change between like cases. This stack's HSE06 barrier for holes from Si into amorphous HfO₂, as a mean over its interfaces, is 0.20 eV (8%) under the median of 6 laboratories' measurements, which span 0.6 eV. This stack's HSE06 barrier for electrons from the valence edge of Si into amorphous HfO₂, as a mean over its interfaces, is 0.07 eV (2%) under one laboratory's measurement. A 4×4 k-mesh moved r²SCAN's formation energies of seven defects by up to 0.03 eV (about 1%) in a stack on Si that is 12 Å wide, and a Si vacancy's by 0.18 eV (about 5%) in one of 11 Å. The search for forms had one round unless the method says two, and it can miss a lower one, above all in a glass. After one round, a harder search put some charge over 0.1 eV lower in r²SCAN in 18 of 70 random defects, by 0.55 eV on average (19% of those formation energies) and up to 1.3. After two, a third round did so in 8 of 50 others, by 0.47 eV on average (23% of those formation energies) and up to 1.0. A state with fewer than two unpaired electrons had our DFT code's light search for lower electronic states, and its standard one lowered none of 180 such states. In 139 defects, VASP's r²SCAN levels on the same structures differed by 0.02 eV on average (0.8% of the first layer's HSE06 gap). In 73 cases drawn at random, a wider search from another seed found a passivated form over 0.1 eV lower in r²SCAN for 21, by up to 3.44 eV (74% of its binding energy). In 69 cases, VASP's r²SCAN binding energy on the same structures differed by 0.03 eV on average (0.5%).", "notes": ["The lone interstitial: In HSE06's charge +1 it brings the new bonds O131–Hf215 and O233–H238.", "Bare: No vacancy was annealed. An ionic glass can close up around an ionised one, so charge +2 may reach lower forms, which would raise its levels. In two bulk cells of amorphous IGZO, anneals gained 0.5 to 0.9 eV, though much of that may have been the glass's own ageing.", "Bare: Other charges were tried only in r²SCAN, which gave none that HSE06 took up. This cell can't show a shallow level.", "Bare: The defect may have further levels in its own layer's wider gap, since a charge whose orbital lies in the bands of Si can't be kept on it here.", "With the passivant: The defect may have further levels in its own layer's wider gap, since a charge whose orbital lies in the bands of Si can't be kept on it here.", "With the passivant: At a level outside the gap of Si, one of the two charges would in time give its carrier to those bands. It stays at the defect here, since this thin cell's gap is wider or its own atoms hold it."], "conventions": "Edges, levels and orbitals count from each functional's own valence edge of Si, where that layer comes nearest to the bare defect, though a lone interstitial inside that layer counts from the edge at its own place. A built-in field makes that edge vary with depth, which moves any energy that changes the charge. A binding energy is what it takes to remove the passivant, and a reaction energy is negative where passivation gives energy off. An energy at an edge or at mid-gap has the Fermi level there in Si, and each defect in its lowest held charge. Atoms keep their numbers in the clean stack, added ones follow those, and z runs across the layers. Each near atom is at its periodic image nearest the defect, so a bond may cross the cell's edge. An IAO charge is an atom's charge in our DFT code's intrinsic atomic orbitals.", "band_edges_eV": {"HSE06": {"Si": {"valence": 0.0, "conduction": 1.13}, "amorphous HfO₂": {"valence": -2.21, "conduction": 3.35}}, "HISS": {"Si": {"valence": 0.0, "conduction": 1.41}, "amorphous HfO₂": {"valence": -2.53, "conduction": 3.83}}, "TASK": {"Si": {"valence": 0.0, "conduction": 1.0}, "amorphous HfO₂": {"valence": -1.94, "conduction": 3.38}}, "r²SCAN": {"Si": {"valence": 0.0, "conduction": 0.76}, "amorphous HfO₂": {"valence": -1.7, "conduction": 2.75}}, "G₀W₀ from HSE06, in the bulk crystal, on HSE06's scale, with no like correction to the defect's levels": {"known_error": "G₀W₀'s edges aren't shown to be better than the hybrids'. It has no vertex terms or vibrations, its gap of Si is 1.41 eV, or 26% over the 1.12 measured at room temperature, and a start from r²SCAN made seven crystals' gaps 6 to 15% narrower.", "Si": {"valence": -0.55}}}, "binding_energy_eV": {"against 2 free H atoms": {"with both in charge 0": {"HSE06": 4.6, "HISS": 4.73, "r²SCAN": 4.78}, "at the valence edge": {"HSE06": 6.26, "HISS": 6.79, "r²SCAN": 5.8}, "at mid-gap": {"HSE06": 5.13, "HISS": 5.38, "r²SCAN": 5.04}, "at the conduction edge": {"HSE06": 4.6, "HISS": 4.73, "r²SCAN": 4.78}}, "against 2 separate atoms of interstitial H, as found at one place 6.9 Å into the amorphous HfO₂": {"at the conduction edge, where HSE06 gives that the charge +1": {"HSE06": 0.85, "r²SCAN": 0.78}}}, "effect on the gap of Si": {"bare, it is neutral across the gap; with the passivant, it has a deep level in the gap": ["HSE06", "HISS", "TASK", "r²SCAN"]}, "lowest_held_charges_as_the_Fermi_level_rises_through_that_gap": {"bare": {"HSE06": ["0"], "HISS": ["0"], "TASK": ["0"], "r²SCAN": ["0"]}, "passivated": {"HSE06": ["+2", "0"], "HISS": ["+2", "0"], "TASK": ["+2", "0"], "r²SCAN": ["+2", "0"]}}, "charge_transition_levels_eV": {"bare": "No deep level was found.", "passivated": {"+1/0, which are never the lowest together in HSE06": {"HSE06": 0.08, "HISS": 0.19, "TASK": -0.46, "r²SCAN": -0.15}}}, "agreement_of_the_functionals": {"spread_of_the_binding_energy_at_mid-gap": "0.34 eV, or 7% of HSE06's binding energy", "all_give_the_reaction_with_the_elements_one_sign": true}, "bare_at_mid-gap_in_HSE06": [{"charge": "0", "net_spin_moment_mu_B": 0, "atoms": [{"atom": "Si98", "bonds_angstrom": {"O105": 1.766, "Si90": 2.418, "Si89": 2.434, "Hf141": 3.08}, "bond_angles_degrees": [100.4, 105.7, 109.1, 111.8, 112.6, 116.4], "iao_charge": 0.16}, {"atom": "Hf141", "bonds_angstrom": {"O227": 1.964, "O189": 2.013, "O164": 2.086, "O145": 2.161, "O108": 2.175, "Si98": 3.08}, "iao_charge": 1.46, "iao_charge_in_the_clean_stack": 1.53}, {"atom": "Hf138", "bonds_angstrom": {"O177": 2.038, "O144": 2.042, "O200": 2.062, "O226": 2.187, "O214": 2.212, "O189": 2.319, "O105": 2.49}, "iao_charge": 1.49, "iao_charge_in_the_clean_stack": 1.54}], "distances_across_the_defect_angstrom": {"Si98–Hf141": 3.08, "Si98–Hf138": 3.36, "Hf141–Hf138": 3.6}, "new_bonds_angstrom": {"Si98–Hf141": 3.08}, "largest_move_of_a_host_atom_angstrom": {"within 5 Å": 0.38, "beyond": 0.11}, "included_correction_for_periodic_images_eV": -0.01}], "passivated_in_HSE06": [{"charge": "+2", "net_spin_moment_mu_B": 0, "atoms": [{"atom": "H238", "bonds_angstrom": {"O144": 0.965}, "iao_charge": 0.38}, {"atom": "H239", "bonds_angstrom": {"Si98": 1.524, "Hf141": 2.147}, "bond_angles_degrees": [165.7], "iao_charge": -0.22}, {"atom": "Si98", "bonds_angstrom": {"H239": 1.524, "O105": 1.699, "Si90": 2.349, "Si89": 2.359}, "bond_angles_degrees": [97.1, 100.7, 111.3, 113.1, 115.0, 118.2], "iao_charge": 0.69}, {"atom": "Hf141", "bonds_angstrom": {"O164": 1.985, "O189": 2.02, "O227": 2.028, "O145": 2.042, "H239": 2.147, "O108": 2.163}, "iao_charge": 1.53, "iao_charge_in_the_clean_stack": 1.53}, {"atom": "Hf138", "bonds_angstrom": {"O177": 2.035, "O200": 2.08, "O144": 2.15, "O189": 2.158, "O214": 2.161, "O226": 2.17, "O105": 2.577}, "iao_charge": 1.57, "iao_charge_in_the_clean_stack": 1.54}, {"atom": "O144", "bonds_angstrom": {"H238": 0.965, "Hf138": 2.15, "Hf182": 2.215}, "bond_angles_degrees": [111.7, 122.8, 124.7], "iao_charge": -0.79, "iao_charge_in_the_clean_stack": -0.81}, {"atom": "Hf171", "bonds_angstrom": {"O140": 2.067, "O149": 2.09, "O209": 2.131, "O189": 2.175, "O232": 2.221, "O200": 2.233, "O207": 2.233}}, {"atom": "Hf148", "bonds_angstrom": {"O188": 1.966, "O140": 1.985, "O229": 2.034, "O150": 2.039, "O162": 2.366, "O200": 2.565}, "iao_charge": 1.57, "iao_charge_in_the_clean_stack": 1.54}], "distances_across_the_defect_angstrom": {"Si98–Hf138": 3.62, "Si98–Hf141": 3.64, "Hf141–Hf138": 3.73}, "new_bonds_angstrom": {"Hf141–H239": 2.15, "O144–H238": 0.97, "Hf179–O181": 2.6}, "broken_bonds_angstrom": {"O144–Hf171": 3.14, "Hf148–O189": 3.22, "O164–Hf168": 3.69}, "largest_move_of_a_host_atom_angstrom": {"within 5 Å": 1.29, "beyond": 0.23}, "included_correction_for_periodic_images_eV": 0.14, "near_atoms_angstrom": {"H239": [-0.33, 0.65, -0.36], "O164": [-0.18, -1.81, 0.34], "Hf141": [-1.41, -0.46, 1.12], "Si98": [0.52, 1.1, -1.54], "O189": [-0.32, 0.75, 2.31], "O226": [2.0, -0.59, 1.64], "O105": [1.64, 2.02, -0.65], "Hf138": [1.64, 1.54, 1.88], "O108": [-2.76, -1.47, -0.23], "Hf224": [1.37, -2.54, 1.25], "Si90": [-0.64, -2.71], "O227": [-2.86, 0.94, 1.39], "H238": [-0.38, 3.29, 1.02], "O144": [0.42, 3.27, 1.55], "Si89": [-1.08, 2.25, -2.83], "O150": [0.2, -2.37, 3.0], "O145": [-2.57, 2.44], "O112": [2.76, -2.87, -0.32], "Si101": [3.25, -1.89, -1.57], "O110": [-2.24, 3.49, 0.05], "O177": [3.66, 1.24, 1.86], "O200": [1.48, 1.16, 3.92], "Hf171": [-0.62, 1.86, 4.16], "Si99": [-2.02, 3.96, -1.5], "H111": [-0.2, -4.76, -0.18], "Hf148": [0.81, -1.23, 4.58], "O149": [-1.81, 3.29, 3.2], "O214": [2.44, 3.29, 2.87], "O209": [-2.5, 4.29], "O140": [-0.31, 0.21, 5.36], "O229": [2.83, -1.36, 4.39], "O162": [-1.25, -2.24, 5.11], "Hf182": [1.01, 4.95, 2.87], "O207": [0.63, 3.65, 4.62], "O188": [1.0, -2.3, 6.21], "O232": [-1.47, 3.07, 5.81]}}, {"charge": "+1", "net_spin_moment_mu_B": 1, "atoms": [{"atom": "H238", "bonds_angstrom": {"O144": 0.965}, "iao_charge": 0.38}, {"atom": "H239", "bonds_angstrom": {"Si98": 1.746, "Hf141": 2.027, "Hf138": 2.219}, "bond_angles_degrees": [113.0, 123.3, 123.6], "iao_charge": -0.24}, {"atom": "Si98", "bonds_angstrom": {"O105": 1.724, "H239": 1.746, "Si90": 2.366, "Si89": 2.378}, "bond_angles_degrees": [78.2, 108.6, 108.9, 111.4, 119.6, 124.4], "iao_charge": 0.46}, {"atom": "Hf141", "bonds_angstrom": {"O227": 1.976, "H239": 2.027, "O189": 2.071, "O164": 2.072, "O145": 2.158, "O108": 2.17}, "iao_charge": 1.42, "iao_charge_in_the_clean_stack": 1.53}, {"atom": "Hf138", "bonds_angstrom": {"O177": 2.015, "O200": 2.064, "O226": 2.119, "O144": 2.13, "H239": 2.219, "O214": 2.253, "O189": 2.319, "O105": 2.66}, "iao_charge": 1.48, "iao_charge_in_the_clean_stack": 1.54}], "distances_across_the_defect_angstrom": {"Si98–Hf141": 3.32, "Si98–Hf138": 3.5, "Hf141–Hf138": 3.54}, "new_bonds_angstrom": {"Si98–H239": 1.75, "Hf138–H239": 2.22, "Hf141–H239": 2.03, "O144–H238": 0.96}, "largest_move_of_a_host_atom_angstrom": {"within 5 Å": 0.47, "beyond": 0.13}, "hirshfeld_spins": {"Hf141": 0.2, "Hf138": 0.08, "H239": 0.07}, "hyperfine_couplings_MHz": [{"atom": "Si98", "isotope": "Si-29", "isotropic": -139.0, "principal_values": [-199.3, -109.4, -108.4]}, {"atom": "H239", "isotope": "H-1", "isotropic": 81.5, "principal_values": [68.6, 77.0, 99.0]}, {"atom": "Hf138", "isotope": "Hf-177", "isotropic": 27.9, "principal_values": [22.9, 23.9, 37.1]}, {"atom": "Si89", "isotope": "Si-29", "isotropic": -26.4, "principal_values": [-33.8, -24.1, -21.4]}], "localised_orbitals": [{"spin": "up", "filling": 1.0, "share_on_the_near_atoms": 0.75, "largest_shares": {"Si98": 0.23, "H239": 0.16, "Hf141": 0.11, "Si89": 0.06}}, {"eV": 1.46, "spin": "down", "filling": 0.0, "share_on_the_near_atoms": 0.63, "largest_shares": {"Si98": 0.19, "H239": 0.12, "Hf141": 0.09, "Si89": 0.06}}], "included_correction_for_periodic_images_eV": 0.04}, {"charge": "0", "net_spin_moment_mu_B": 0, "atoms": [{"atom": "H238", "bonds_angstrom": {"Si98": 1.524, "Hf141": 2.246}, "bond_angles_degrees": [156.3], "iao_charge": -0.19}, {"atom": "H239", "bonds_angstrom": {"Hf141": 2.021, "Hf224": 2.083}, "bond_angles_degrees": [104.6], "iao_charge": -0.33}, {"atom": "Si98", "bonds_angstrom": {"H238": 1.524, "O105": 1.669, "Si89": 2.349, "Si90": 2.37}, "bond_angles_degrees": [101.3, 101.8, 110.4, 112.0, 115.1, 115.7], "iao_charge": 0.72}, {"atom": "Hf141", "bonds_angstrom": {"H239": 2.021, "O227": 2.025, "O189": 2.026, "O145": 2.102, "O164": 2.131, "O108": 2.15, "H238": 2.246}, "iao_charge": 1.42, "iao_charge_in_the_clean_stack": 1.53}, {"atom": "Hf138", "bonds_angstrom": {"O177": 1.962, "O200": 2.027, "O144": 2.061, "O214": 2.166, "O226": 2.17, "O189": 2.412}, "iao_charge_in_the_clean_stack": 1.54}, {"atom": "Hf166", "bonds_angstrom": {"O226": 2.045, "O139": 2.048, "O219": 2.059, "O132": 2.081, "O178": 2.149, "O229": 2.188}, "iao_charge_in_the_clean_stack": 1.59}, {"atom": "O177", "bonds_angstrom": {"Hf138": 1.962, "Hf163": 2.01}, "bond_angles_degrees": [109.8], "iao_charge": -0.77, "iao_charge_in_the_clean_stack": -0.79}], "distances_across_the_defect_angstrom": {"Si98–Hf141": 3.69, "Hf141–Hf138": 3.79, "Si98–Hf138": 3.89}, "new_bonds_angstrom": {"Hf141–H238": 2.25, "Hf141–H239": 2.02, "Hf224–H239": 2.08}, "broken_bonds_angstrom": {"Hf166–O177": 3.18}, "largest_move_of_a_host_atom_angstrom": {"within 5 Å": 0.54}, "included_correction_for_periodic_images_eV": 0.0}], "hydrogen's_vibrations_in_r²SCAN": {"charge": "+2", "stretches_with_only_that_bond's_atoms_moving_per_cm": [{"bond": "O144–H238", "length_angstrom": 0.97, "with_H": {"harmonic": 3633, "anharmonic_fundamental": 3409}, "with_D": {"harmonic": 2645, "anharmonic_fundamental": 2527}}], "harmonic_modes_of_its_H_with_all_other_atoms_held_per_cm": [606, 688, 727, 874, 2064, 3527], "their_zero_point_energy_eV": {"H": 0.526, "D": 0.372}}, "higher_forms_with_the_passivant": {"charge +2": {"HSE06": [{"eV_higher": 0.05, "net_spin_moment_mu_B": 0, "new_bonds_angstrom": {"Si98–H239": 1.55, "Hf141–H239": 2.16, "O144–H238": 0.97, "Hf179–O181": 2.6}, "broken_bonds_angstrom": {"O144–Hf171": 3.14, "Hf148–O189": 3.26}}], "r²SCAN": [{"eV_higher": 0.45, "net_spin_moment_mu_B": 0, "new_bonds_angstrom": {"Si98–Hf141": 3.0, "O144–H239": 0.97, "O164–H238": 0.97, "Hf179–O181": 2.56}, "broken_bonds_angstrom": {"O144–Hf171": 3.11, "Hf148–O189": 3.14, "O164–Hf168": 3.38}}, {"eV_higher": 0.81, "net_spin_moment_mu_B": 0, "new_bonds_angstrom": {"Si98–Hf141": 2.9, "Si103–O115": 1.75, "O105–H239": 0.97, "Hf135–O191": 2.57, "O144–H238": 0.97, "Hf146–O203": 2.51, "O162–Hf205": 2.57, "O178–Hf236": 2.61, "Hf179–O181": 2.61}, "broken_bonds_angstrom": {"Si103–O105": 3.48, "O144–Hf171": 3.33, "Hf148–O162": 3.24, "Hf148–O189": 3.34, "Hf166–O178": 3.06, "Hf206–O237": 3.03}}, {"eV_higher": 0.97, "net_spin_moment_mu_B": 0, "new_bonds_angstrom": {"Hf141–H239": 2.16, "Hf179–O181": 2.63, "O227–H238": 1.0}, "broken_bonds_angstrom": {"Hf185–O227": 3.31}}, {"eV_higher": 1.16, "net_spin_moment_mu_B": 0, "new_bonds_angstrom": {"Si98–Hf141": 3.08, "Hf141–O150": 2.52, "O164–H239": 0.97, "Hf179–O181": 2.56, "O227–H238": 0.97}, "broken_bonds_angstrom": {"O164–Hf168": 3.86}}, {"eV_higher": 1.43, "net_spin_moment_mu_B": 0, "new_bonds_angstrom": {"Si98–H239": 1.54, "Hf138–H238": 2.27, "Hf141–H239": 2.13, "Hf179–O181": 2.59, "O189–H238": 1.01}, "broken_bonds_angstrom": {"Hf148–O189": 2.87}}, {"eV_higher": 1.48, "net_spin_moment_mu_B": 0, "new_bonds_angstrom": {"Hf141–H239": 2.11, "Hf171–H238": 2.27, "Hf179–O181": 2.56, "O189–H238": 1.01}}, {"eV_higher": 1.53, "net_spin_moment_mu_B": 0, "new_bonds_angstrom": {"Si98–Hf141": 2.98, "Hf179–O181": 2.56, "O226–H238": 0.97, "O227–H239": 0.98}}, {"eV_higher": 1.72, "net_spin_moment_mu_B": 0, "new_bonds_angstrom": {"Si98–Hf141": 3.04, "O110–H238": 0.99, "Hf179–O181": 2.62, "O226–H239": 0.97}}, {"eV_higher": 1.88, "net_spin_moment_mu_B": 0, "new_bonds_angstrom": {"Si98–H239": 1.54, "O105–H238": 1.0, "Hf141–H239": 2.19}, "broken_bonds_angstrom": {"Hf166–O177": 3.01}}]}, "charge +1": {"r²SCAN": [{"eV_higher": 0.79, "net_spin_moment_mu_B": 1, "new_bonds_angstrom": {"Si98–H239": 1.7, "Hf138–H239": 2.22, "Hf141–H239": 2.02, "O227–H238": 1.0}, "broken_bonds_angstrom": {"Hf185–O227": 3.2}}, {"eV_higher": 0.99, "net_spin_moment_mu_B": 1, "new_bonds_angstrom": {"Si98–H239": 1.74, "Hf138–H239": 2.27, "Hf141–H239": 1.98, "Hf171–H238": 2.33, "O189–H238": 0.99}}]}, "charge 0": {"HSE06": [{"eV_higher": 0.08, "net_spin_moment_mu_B": 0, "new_bonds_angstrom": {"Si98–H238": 1.63, "Si98–H239": 1.67, "Hf138–H238": 2.2, "Hf141–H238": 2.1, "Hf141–H239": 2.12}}], "r²SCAN": [{"eV_higher": 0.31, "net_spin_moment_mu_B": 0, "new_bonds_angstrom": {"Si98–H238": 1.55, "Hf141–H238": 2.2}, "broken_bonds_angstrom": {"Si97–O106": 2.68}}, {"eV_higher": 0.58, "net_spin_moment_mu_B": 0, "new_bonds_angstrom": {"Hf138–H239": 1.94, "Hf141–H239": 1.89, "O144–H238": 0.97}}, {"eV_higher": 0.7, "net_spin_moment_mu_B": 0, "new_bonds_angstrom": {"Si98–Hf141": 2.92, "O105–H238": 0.97}, "broken_bonds_angstrom": {"Si98–O105": 3.08}}, {"eV_higher": 0.92, "net_spin_moment_mu_B": 0, "new_bonds_angstrom": {"Si98–H239": 1.6, "O105–H238": 0.97, "Hf141–H239": 2.27}, "broken_bonds_angstrom": {"Si98–O105": 3.28}}, {"eV_higher": 1.36, "net_spin_moment_mu_B": 0, "new_bonds_angstrom": {"Hf138–H239": 1.95, "Hf171–H238": 2.42, "O189–H238": 0.98}, "broken_bonds_angstrom": {"Hf138–O189": 2.85}}, {"eV_higher": 1.42, "net_spin_moment_mu_B": 0, "new_bonds_angstrom": {"Hf138–H239": 1.93, "Hf141–H239": 1.88, "O227–H238": 1.0}, "broken_bonds_angstrom": {"Hf185–O227": 3.09}}]}}, "run_times": ["r²SCAN relaxation in our DFT code, 32 runs (236 to 238 atoms): 120 to 1,095 s each on 16 vCPUs (AMD EPYC, AMD EPYC 9755, Intel Xeon, Intel Xeon 6975P-C).", "search of the defect's forms with the learned potential PET-MAD, 6 runs (236 to 238 atoms): 202 to 557 s each on 16 vCPUs (AMD EPYC, Intel Xeon).", "r²SCAN single point with a search for lower states in our DFT code, 4 runs (236 to 238 atoms): 243 to 500 s each on 16 vCPUs (AMD EPYC, Intel Xeon).", "r²SCAN rough single points on the proposed forms in our DFT code, 16 runs (236 to 238 atoms): 87 to 443 s each on 16 vCPUs (AMD EPYC, AMD EPYC 9755, Intel Xeon, Intel Xeon 6975P-C).", "relaxations with a learned potential, and not DFT, 13 runs (236 to 238 atoms): 7 to 19 s each on one shared H100.", "HSE06 relaxation in our DFT code, 6 runs (236 to 238 atoms): 655 to 2,845 s each on 16 vCPUs (AMD EPYC, Intel Xeon).", "HSE06 single point with a search for lower states in our DFT code, 4 runs (236 to 238 atoms): 1,194 to 2,957 s each on 32 vCPUs (AMD EPYC, AMD EPYC 9755, Intel Xeon).", "r²SCAN relaxation in our DFT code, 39 runs (237 to 238 atoms): 12 to 34 s each on one H100.", "r²SCAN single point with a search for lower states in our DFT code, 5 runs (238 atoms): 16 to 20 s each on one H100.", "HSE06 relaxation in our DFT code, 5 runs (238 atoms): 23 to 41 s each on one H100.", "HSE06 single point with a search for lower states in our DFT code, 3 runs (238 atoms): 61 to 73 s each on one H100.", "HISS single point with a search for lower states in our DFT code, 2 runs (236 to 237 atoms): 1,365 to 2,633 s each on 32 vCPUs (AMD EPYC, AMD EPYC 9755).", "TASK single point with a search for lower states in our DFT code, 2 runs (236 to 237 atoms): 240 to 376 s each on 16 vCPUs (AMD EPYC, Intel Xeon).", "HISS single point with a search for lower states in our DFT code, 3 runs (238 atoms): 77 to 93 s each on one H100.", "TASK single point with a search for lower states in our DFT code, 3 runs (238 atoms): 18 to 21 s each on one H100.", "r²SCAN displacements of hydrogen in our DFT code (238 atoms): 1,011 s on 16 vCPUs (Intel Xeon 6975P-C)."]}